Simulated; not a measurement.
{"formula": "InF3", "space_group": "R-3c", "property": "Seebeck coefficient against doping and temperature", "of": {"carriers": "holes"}, "method": {"name": "Boltzmann equation at a constant relaxation time, on HSE06's bands with spin–orbit coupling", "program": "The DFT code and BoltzTraP2 26.3.1", "known_error": "In our only tests with gaps over 1 eV in r²SCAN, on three oxides and TiCoSb, whose gaps reach 2.2 eV, it fell short of all 14 measured coefficients, typically by a third. Our tests had bands that were fitted to HSE06's levels at fewer k-points."}, "notes": ["Each mass is that of one parabolic band with as many holes and the same conductivity or Seebeck coefficient.", "The values without an axis are for grains of all orientations side by side.", "While one sign of carrier conducts, the coefficient depends on how the relaxation time changes with energy, and not on its length. The second set of values has scattering in proportion to the density of states, which in doped crystals missed measurements by more, nearly always falling short, and sometimes had the wrong sign.", "Doping only moves the Fermi level in the static crystal's bands, which is crude at 10²¹ per cm³. Phonon drag and polarons are left out, and whether the crystal can be so doped or so heated isn't calculated.", "The remaining notes are on the crystal's structure and ground state.", "The gap of a halide in r²SCAN is typically 25 to 35% too narrow, by our tests."], "caution": "Some of these results are doubtful; see the notes after them.", "structure": {"cell": {"a": 5.294, "c": 14.604}, "sites": [["In", "6b", 0, 0, 0], ["F", "18e", 0.3667, 0, 0.25]], "relaxed_in": "r²SCAN", "starting_structure": "a measured one from the Crystallography Open Database"}, "values": {"net_doping_per_cm3": [1e+18, 1e+19, 1e+20, 1e+21], "seebeck_coefficient_microvolt_per_K": {"300 K": [762, 564, 366, 169], "600 K": [826, 627, 429, 232], "900 K": [868, 670, 471, 274]}, "seebeck_coefficient_with_scattering_by_density_of_states_microvolt_per_K": {"300 K": [739, 541, 343, 146], "600 K": [793, 594, 396, 196], "900 K": [832, 634, 435, 236]}, "seebeck_coefficient_by_axis_microvolt_per_K": {"a": {"300 K": [765, 567, 368, 172], "600 K": [828, 630, 431, 234], "900 K": [869, 670, 472, 274]}, "c": {"300 K": [759, 560, 362, 165], "600 K": [822, 624, 426, 228], "900 K": [867, 668, 470, 272]}}, "conductivity_over_relaxation_time_1e18_per_ohm_m_s": {"300 K": [0.012, 0.12, 1.2, 11], "600 K": [0.0077, 0.077, 0.76, 7.1], "900 K": [0.0049, 0.049, 0.49, 4.6]}, "conductivity_over_relaxation_time_by_axis_1e18_per_ohm_m_s": {"a": {"300 K": [0.01, 0.1, 1.0, 9.6], "600 K": [0.0069, 0.069, 0.68, 6.4], "900 K": [0.0044, 0.044, 0.44, 4.2]}, "c": {"300 K": [0.014, 0.14, 1.4, 13], "600 K": [0.0092, 0.092, 0.92, 8.5], "900 K": [0.0058, 0.058, 0.58, 5.5]}}, "fermi_level_below_the_valence_band_top_eV": {"300 K": [-0.17, -0.11, -0.05, 0.02], "600 K": [-0.4, -0.28, -0.16, -0.04], "900 K": [-0.66, -0.48, -0.3, -0.12]}, "conductivity_mass_in_electron_masses": {"300 K": [2.4, 2.4, 2.4, 2.6], "600 K": [3.7, 3.7, 3.7, 3.9], "900 K": [5.7, 5.7, 5.8, 6.1]}, "seebeck_mass_in_electron_masses": {"300 K": [8.0, 8.0, 8.0, 7.3], "600 K": [6.6, 6.5, 6.5, 6.3], "900 K": [6.1, 6.1, 6.0, 5.9]}, "highest_power_factor_over_relaxation_time_1e10_W_per_m_K2_s": {"300 K": 31, "600 K": 38, "900 K": 35}, "doping_at_that_power_factor_per_cm3": {"300 K": 9e+20, "600 K": 1e+21, "900 K": 1e+21}, "seebeck_coefficient_at_that_power_factor_microvolt_per_K": {"300 K": 179, "600 K": 232, "900 K": 274}, "gap_of_these_bands_eV": 6.45}, "ground_state": {"method": "r²SCAN", "program": "dft", "energy_above_hull_meV_per_atom": 0, "magnetic_order": "none"}, "notes_on_the_results": {"notes": ["HSE06's levels were calculated at every k-point. A rough fit to them, from r²SCAN's bands, served only to choose the first of those k-points.", "The bands have a gap of 6.45 eV.", "Within 0.3 eV of their top, the valence bands have maxima at the zone-boundary point k = (0, 0.5, 1) (3 valleys), at Γ (one valley, 0.02 eV lower), at the zone-boundary point k = (0, 0.5, 1) (3 valleys, 0.12 eV lower), at Γ (one valley, 0.22 eV lower) and further off at other points. Here k is in the reciprocal axes of the conventional cell. Valleys with a barrier of under 15 meV between them count as one. Where two bands cross, the interpolation can make the crossing look like a valley.", "The sums count the calculated bands' states within 1.2 eV of the band edges, with BoltzTraP2's limit on the Fermi function's argument (fd._FD_XMAX) set to 60. For the second set, our script finds the mean squared velocity at each energy in bins of 0.005 meV, on up to eight randomly shifted k-meshes.", "BoltzTraP2 interpolated the bands from 105 k-points that symmetry leaves distinct, and misses further points near the edges by about 1 meV. As a check, the sums were repeated with those further points in the interpolation, with other random shifts. That changes the given tables of Seebeck coefficients and conductivities by 1% or less, with a coefficient's size taken as at least 86 μV/K and at most 500.", "The highest power factor is sought among the dopings of 10¹⁷ to 10²¹ per cm³ that give the coefficient the carriers' own sign, and leave the Fermi level within 0.5 eV of the gap. At 600 and 900 K it is still rising at one of those limits."]}, "run_times": {"this_property": ["r²SCAN+SOC single point with band energies, 3 runs (8 atoms, 108 k-points): from 8 s (bands at 48 k-points) to 10 s (bands at 44 k-points) on 16 vCPUs (AMD EPYC), summing to 27 s.", "r²SCAN+SOC single point with band energies, 3 runs (8 atoms, 108 k-points): from 11 s to 13 s (both of those: bands at 10 k-points) on 4 vCPUs, summing to 36 s.", "Gaussian-process model of a hybrid's correction to the bands, 4 runs: 1 to 3 s each on 4 vCPUs (AMD EPYC), summing to 8 s.", "HSE06+SOC single point with band energies, 5 runs (8 atoms, 50 k-points, light settings): from 39 s (bands at 5 k-points) to 4.5 min (bands at 168 k-points) on 16 vCPUs, summing to 8.0 min.", "BoltzTraP2, band interpolation and Boltzmann transport, 2 runs (8 atoms, 13 bands): 63 s (105 irreducible k-points) and 66 s (133 irreducible k-points) on 4 vCPUs (AMD EPYC).", "BoltzTraP2, band interpolation and search for valleys (8 atoms, 13 bands, 105 irreducible k-points): 6 s on 4 vCPUs (AMD EPYC).", "Together these used 2.5 vCPU-hours."]}}